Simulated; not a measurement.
{"formula": "Y3Mg", "space_group": "Immm", "property": "plasma frequency and Fermi velocity", "method": {"name": "r²SCAN", "program": "The DFT code and BoltzTraP2 26.3.1", "known_error": "In our tests on 28 metals, its plasma frequencies missed the measured ones by 13% in the median and were mostly too high, most of all in the magnets Fe and FeSn, at 1.7 and 2.6 times the measured."}, "notes": ["BoltzTraP2 interpolated the bands from 711 irreducible k-points. The sums over the Fermi surface are at 300 K, without spin–orbit coupling. The plasma frequency is Drude's, unscreened. All electrons are taken to have one mean free path λ, which isn't calculated. Correlations that make electrons heavier are left out."], "structure": {"cell": {"a": 3.884, "b": 5.445, "c": 11.543}, "sites": [["Y", "2a", 0, 0, 0], ["Y", "4j", 0.5, 0, 0.2754], ["Mg", "2c", 0.5, 0.5, 0]], "relaxed_in": "r²SCAN", "starting_structure": "a calculated one from the Alexandria database"}, "values": {"plasma_frequency_eV": 2.6, "rms_fermi_velocity_1e5_m_per_s": 2.81, "resistivity_times_mean_free_path_1e-16_ohm_m2": 22.0, "lowest_plasma_frequency_eV": 2.24, "highest_plasma_frequency_eV": 2.8, "resistivity_times_mean_free_path_along_best_axis_1e-16_ohm_m2": 19.7, "resistivity_times_mean_free_path_along_worst_axis_1e-16_ohm_m2": 27.6}, "ground_state": {"method": "r²SCAN", "program": "dft", "energy_above_hull_meV_per_atom": 34, "magnetic_order": "none"}, "notes_on_the_results": {"notes": ["The plasma frequency is 2.80 eV along a, 2.72 along c and 2.24 along b, with a root mean square of 2.60. On their own k-mesh, these sums have 1.00 states per eV and atom at the Fermi level.", "The resistivity times λ is 19.7 × 10⁻¹⁶ Ω m² along c, 20.2 along a and 27.6 along b, with a harmonic mean of 22.0."]}, "run_times": {"this_property": ["r²SCAN single point with band energies, 4 runs (4 atoms, 360 k-points): from 9 s (bands at 110 k-points) to 16 s (bands at 320 k-points) on 4 vCPUs (AMD EPYC), summing to 52 s.", "r²SCAN single point with band energies (4 atoms, 360 k-points, bands at 711 k-points): 8 s on 16 vCPUs (AMD EPYC).", "BoltzTraP2, band interpolation and Boltzmann transport, 3 runs (4 atoms, 5 bands): from 3 s (110 irreducible k-points) to 5 s (711 irreducible k-points) on 4 vCPUs (AMD EPYC), summing to 11 s.", "Together these used 6.3 vCPU-minutes."]}}